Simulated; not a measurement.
{"formula": "ScMgPdCu", "space_group": "F-43m", "property": "Bader charges", "method": {"name": "r²SCAN, with Bader's analysis of the density", "program": "our DFT code", "known_error": "In our tests on over 100 crystals, our DFT code's and VASP's mean charges of an element differed by 0.01 e in the median, and by about 0.3 e at most, in perchlorates, where our DFT code's match a calculation with all the electrons."}, "notes": ["A Bader charge is not an oxidation state: in a salt it's usually smaller, and in an alloy it also counts how the atoms share the space.", "Our own script averages the atoms' charges, and gives any maximum of the density on a bond between two like atoms of a non-metal or metalloid to those atoms.", "Electrons between the atoms, as in an electride, count as an atom's unless the density has a maximum there."], "values": {"mean_charges_e": {"Sc": 1.57, "Mg": 1.55, "Pd": -1.92, "Cu": -1.2}, "mean_basin_volumes_Å3": {"Sc": 10.9, "Mg": 5.8, "Pd": 27.6, "Cu": 21.6}}, "structure": {"cell": {"a": 6.415}, "sites": [["Sc", "4a", 0, 0, 0], ["Mg", "4b", 0.5, 0.5, 0.5], ["Pd", "4c", 0.25, 0.25, 0.25], ["Cu", "4d", 0.75, 0.75, 0.75]], "relaxed_in": "r²SCAN", "starting_structure": "a calculated one from the Open Quantum Materials Database"}, "ground_state": {"method": "r²SCAN", "program": "our DFT code", "energy_above_hull_meV_per_atom": 26, "magnetic_order": "none"}, "run_times": {"this_property": ["Our DFT code, r²SCAN single point with Bader charges (4 atoms, 15×15×15 k-mesh): 17 s on 4 vCPUs (AMD EPYC)."]}}